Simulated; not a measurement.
{"formula": "RbEu2I5", "space_group": "P2_1/c", "property": "magnetic ground state among collinear orders", "method": {"name": "r²SCAN+rVV10", "program": "dft", "known_error": "On compounds whose moments are Eu's in our tests, it told rightly whether a magnet has a net moment or is an antiferromagnet in 40 of 65, gave a net moment to 25 of the 51 antiferromagnets, and gave moments to all 6 that have no magnetic order. Its competing phases and elements may have used any of our builds. Put on one zero, their energies agreed within 0.13 meV per atom in nine of ten, but about one magnetic run in fifty ended in another state."}, "notes": ["The moments are spins alone, and a site's is that within a sphere whose radius is about 0.4 of its atom's shortest bond.", "A label such as Eu1 counts that element's sites, in the structure's order.", "The values with spin–orbit coupling rest on a further run, with no atom moved and the spins started along c. All the others leave it out.", "r²SCAN can make the volume of a compound of divalent Eu 5% too small.", "r²SCAN puts europium's filled 4f states too high, so the real gap may be much wider than r²SCAN's.", "With spin–orbit coupling a gap in r²SCAN+rVV10 is usually too narrow, so it needn't be nearer the real one than the gap without."], "caution": "Some of these results are doubtful; see the notes after them.", "structure": {"cell": {"a": 9.98, "b": 8.929, "c": 14.092, "beta": 90.26}, "sites": [["Rb", "4e", 0.0067, 0.0557, 0.332], ["Eu", "4e", 0.2516, 0.5763, 0.4933], ["Eu", "4e", 0.4977, 0.5295, 0.1801], ["I", "4e", 0.0405, 0.1781, 0.0803], ["I", "4e", 0.2699, 0.6868, 0.7184], ["I", "4e", 0.2804, 0.1617, 0.8155], ["I", "4e", 0.2845, 0.5417, 0.9979], ["I", "4e", 0.4573, 0.1639, 0.0969]], "relaxed_in": "r²SCAN+rVV10", "starting_structure": "a calculated one from the Materials Project"}, "values": {"magnetic_order": "ferromagnetic", "kind_of_order_is_decided_in_this_method": false, "net_moment_μB_per_formula_unit": 14.0, "magnetisation_T": 0.52, "site_moments_μB": {"Eu1": 6.94, "Eu2": 6.96, "I5": -0.03}, "with_spin_orbit": {"sizes_of_spin_moments_μB": {"Eu": 6.92}, "net_spin_moment_μB_per_formula_unit": 13.96}, "without_it_on_the_same_k_points": {"sizes_of_spin_moments_μB": {"Eu": 6.95}, "net_spin_moment_μB_per_formula_unit": 14.0}, "list_of_orders": [{"order": "parallel spins", "energy_meV_per_magnetic_atom": 0}, {"order": "spins opposed in none of the Eu2–Eu2 pairs at 4.88 Å, none of the Eu1–Eu2 pairs at 5.03 Å, all of the Eu1–Eu1 pairs at 5.21 Å and none of the Eu1–Eu2 pairs at 6.49 Å", "energy_meV_per_magnetic_atom": 0.3}, {"order": "spins opposed in half of the Eu2–Eu2 pairs at 4.88 Å, 1/4 of the Eu1–Eu2 pairs at 5.03 Å, none of the Eu1–Eu1 pairs at 5.21 Å and 1/4 of the Eu1–Eu2 pairs at 6.49 Å", "energy_meV_per_magnetic_atom": 0.8}, {"order": "spins opposed in none of the Eu2–Eu2 pairs at 4.88 Å, all of the Eu1–Eu2 pairs at 5.03 Å, none of the Eu1–Eu1 pairs at 5.21 Å and all of the Eu1–Eu2 pairs at 6.49 Å", "energy_meV_per_magnetic_atom": 1.6}]}, "ground_state": {"method": "r²SCAN+rVV10", "program": "dft", "energy_above_hull_meV_per_atom": 0}, "notes_on_the_results": {"notes": ["By their coarse meshes of k-points, the list's energies can be several meV off.", "The magnetic order is undecided, since the lowest states are too close to rank with confidence. One of them has opposed spins and no net moment, and the values are for another. The pairs that I bridges at over 140° are Eu–I–Eu at 6.49 Å (146°).", "This is the lowest state found from 49 collinear starts. The list's distances and energies, per Eu, are from rougher runs with fewer k-points, on the structure relaxed from parallel spins. With the full k-points, and relaxed only where that promised a gain, the best other state lies 0.3 meV per Eu higher. The gap depends on the order: in r²SCAN+rVV10 and on the same k-points, another state, with opposed spins and no net moment, has a gap that is 0.05 eV wider. In the rougher runs, an opposed order at +1.6 meV per Eu has a gap in r²SCAN+rVV10 that is 0.16 eV wider than parallel spins'. The list leaves out further states, from +0.8 up.", "The ground state's band edges weren't searched for again with spin–orbit coupling, so its gap with that may be too wide."]}}